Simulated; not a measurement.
{"formula": "Sr2AgZnF8", "space_group": "P-1", "property": "band gap and magnetic moments under pressure", "method": {"name": "r²SCAN, from cells of slightly less and more volume with the shape and atoms relaxed, at 0 K", "program": "dft", "known_error": "In our tests of r²SCAN on nine mostly stiff crystals without moments, the gap's dE/d ln V was on average 1.0 eV from the measured one and its dE/dP 7 meV per GPa, though a soft crystal's error per GPa can be many times that, and those tests say nothing of a magnet's slopes."}, "notes": ["The remaining notes are on the crystal's structure and ground state.", "r²SCAN can choose the wrong magnetic order, or give one to a crystal that really has none."], "caution": "Some of these results are doubtful; see the notes after them.", "values": {"gap_slope_with_pressure_meV_per_GPa": 5.4, "gap_slope_with_log_volume_eV": -0.26, "least_direct_gap_slope_with_log_volume_eV": 2.22, "log_moment_slope_with_log_volume": 0.08, "hydrostatic_bulk_modulus_GPa": 48.5}, "structure": {"cell": {"a": 4.097, "b": 5.474, "c": 8.124, "alpha": 82.49, "beta": 88.67, "gamma": 82.14}, "sites": [["Ag", "1a", 0, 0, 0], ["Sr", "2i", 0.4995, 0.4957, 0.2561], ["Zn", "1b", 0, 0, 0.5], ["F", "2i", 0.0534, 0.2351, 0.3015], ["F", "2i", 0.0553, 0.2362, 0.7769], ["F", "2i", 0.4086, 0.7732, 0.4719], ["F", "2i", 0.4328, 0.7561, 0.9762]], "relaxed_in": "r²SCAN", "starting_structure": "a calculated one from the Alexandria database"}, "ground_state": {"method": "r²SCAN", "program": "dft", "energy_above_hull_meV_per_atom": 61, "band_gap_eV": 1.31, "magnetic_order": "ferromagnetic", "kind_of_order_is_decided_in_this_method": false}, "notes_on_the_results": {"notes": ["With 2% less and more volume (steps of 0.02 in ln V), and the shape and atoms relaxed, in the same magnetic order, the pressure changes by +1.02 and −0.92 GPa, which is a bulk modulus of 48.5 GPa. Each 1% of volume changes a by 0.36%, b by 0.26% and c by 0.44%, and the angles too.", "The r²SCAN gap changes by +5 meV when squeezed and by −6 meV when stretched, so dE/d ln V is −0.26 eV and dE/dP is 5.4 meV per GPa.", "The least direct gap changes by −47 meV when squeezed and by +41 meV when stretched, so its dE/d ln V is 2.22 eV and its dE/dP is −45.7 meV per GPa.", "The integral of the spin density's size, which is 0.09 μB per atom, changes by −0.15% when squeezed and by +0.15% when stretched, so d ln m/d ln V is 0.08. The net moment doesn't change.", "A slope of under 1 eV in the volume is within the method's error, so even its sign is unsure.", "The remaining notes are on the crystal's structure and ground state.", "The magnetic order is undecided, since the lowest states are too close to rank with confidence.", "The gap depends on the order: in r²SCAN and on the same k-points, another state, with opposed spins and no net moment, has a gap that is 0.08 eV wider.", "Without a U, the gap in r²SCAN of a compound with moments on an open d shell can be several times too narrow."]}, "run_times": {"this_property": ["r²SCAN relaxation in a fixed cell, 9 runs (12 atoms, 216 k-points, spin-polarised): from 19 s (1 step) to 49 s (5 steps) on 16 vCPUs (AMD EPYC), summing to 5.5 min.", "r²SCAN single point with band energies, 3 runs (12 atoms, 216 k-points, bands at 83 k-points, spin-polarised): 21 to 22 s each on 16 vCPUs (AMD EPYC), summing to 65 s.", "Together these used 1.8 vCPU-hours."]}}